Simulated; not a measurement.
{"formula": "Ba2BiTaO6", "space_group": "C2/m", "property": "point defect", "of": {"defect": "Pr on Bi's site"}, "method": {"name": "r²SCAN supercell at one k-point, searched from several starting structures in PBEsol, corrected for its size, and set against HSE06's band edges, with the 4f electrons of Pr held in the core, as many as Pr³⁺ has", "program": "VASP 6.6.1, with our DFT code for the band edges and the permittivity, and pydefect 0.10.1 for the correction", "known_error": "This sort of defect wasn't checked systematically, but donors' levels deeper than 0.1 eV were 0.4 eV from measured ones on average, and anion vacancies' 0.6 eV; any level at which the 4f shell of Pr gains or loses an electron is missing, and so is any charge that needs one; formation energies were 0.5 eV off for Schottky and Frenkel pairs, nearly all in halides, and a like calculation of neutral oxygen vacancies was 0.8 eV off."}, "notes": ["Charges from +2 to −2 were calculated, in a supercell of 60 atoms whose images lie 10.5 Å apart. There, at one mean-value k-point, away from Γ, VASP relaxed 17 defect structures with PBEsol, and then, with r²SCAN, the best at each charge that the defect held. A relaxation stops, often at its first step in the second functional, once it is predicted to gain under 4 meV more in the first or 8 meV in the second, and that gain is counted. One that runs out of steps may have up to 50 meV left. The size correction (after Kumagai and Oba) uses a static permittivity of 86 to 122 by axis.", "The band edges are HSE06's, by our DFT code, 3.5 eV apart. Aligned by the mean electrostatic potential, HSE06's valence-band top lies 0.50 eV below r²SCAN's, and its conduction-band bottom 0.20 eV above r²SCAN's, whose gap is 2.84 eV with the supercell's settings. These values leave out spin–orbit coupling, which narrows the ground state's gap by 0.59 eV. Unless it is said below, a deep level stays put while those edges move, so its depth changes by that edge's shift.", "An electron that might trap itself beside it wasn't sought. This Pr has no valence electron left to give once the defect's charge is 0, so at +2 the further holes are on the host's atoms. Only the nearest neighbours are listed, so longer bonds may be left out.", "The remaining notes are on the crystal's structure and ground state.", "With spin–orbit coupling a gap in r²SCAN is usually too narrow, so it needn't be nearer the real one than the gap without."], "caution": "Some of these results are doubtful; see the notes after them.", "structure": {"cell": {"a": 10.462, "b": 6.046, "c": 6.11, "beta": 125.29}, "sites": [["Ba", "4i", 0.2488, 0, 0.7442], ["Bi", "2a", 0, 0, 0], ["Ta", "2d", 0, 0.5, 0.5], ["O", "4i", 0.2712, 0, 0.2073], ["O", "8j", 0.0347, 0.2678, 0.3073]], "relaxed_in": "r²SCAN", "starting_structure": "a calculated one from the Materials Project"}, "values": {"stable_charges": null, "transition_levels": null, "formation_energy_with_fermi_level_at_valence_band_top_eV": null, "formation_energy_with_fermi_level_in_mid_gap_eV": null}, "ground_state": {"method": "r²SCAN", "program": "our DFT code", "energy_above_hull_meV_per_atom": 10, "magnetic_order": "none"}, "notes_on_the_results": {"notes": ["The perfect crystal gains by a distortion that a defect or a carrier set off in another calculation, so it is probably unstable at 0 K, and these numbers are for the undistorted form.", "The defect's levels aren't settled, since at a charge of −2 the whole cell rearranged. Started from the same rearrangement, the perfect supercell gains nothing that matters in PBEsol, so the rearrangement is the defect's own, and reaches too far for this cell.", "The study goes on without counting those runs of the defect, so none of the numbers below is settled. That leaves no calculated state at a charge of −2, though one there may be stable. It may lie far lower, so any formation energy below may be far too high, and any charge beyond those that were calculated is a guess. As the Fermi level rises through the gap, the defect's charge goes from +2 to 0, then −1. (+2/0) isn't settled: at a charge of +1, its electron might trap itself in so polar a crystal, and no distortion that would trap it was calculated. Whatever that state's energy, the charges +2 and 0 cross 0.53 eV above the valence-band top and 3.01 eV below the conduction-band bottom. The charge of 0 may not be stable at all, since the state at a charge of +1 may lie lower. (0/−1) lies 3.36 eV above the valence-band top and 0.17 eV below the conduction-band bottom.", "At a charge of 0, it has 6 O at 2.36 Å, where Bi had 6 O at 2.34 Å. At a charge of −1, with one unpaired electron and 50% of the atoms' spin on one Bi, it has 6 O at 2.35 Å, where Bi had 6 O at 2.34 Å. At a charge of +2, it has 6 O at 2.35 to 2.37 Å, where Bi had 6 O at 2.34 Å.", "Formation energy, not settled: −0.22 eV with the Fermi level in mid-gap (−1.28 eV at the valence-band top and −0.40 eV at the conduction-band bottom), under the conditions of growth that favour the defect most, with chemical potentials, counted from the elements at 0 K, of −7.43 eV for Pr and −1.76 eV for Bi, in equilibrium with solid Ba₂Bi₂O₅ from the Materials Project, solid BaBi₂O₄ (structure by analogy), solid Ba₅Ta₄O₁₅ from the Materials Project and solid Ba₂PrTaO₆ from the Materials Project. Where the energy is below zero, the defect would form until it had moved the Fermi level. The competing phases have Pr only as trivalent, so a real phase with another valence could raise the defect's least cost. These energies put the crystal 10 meV per atom above its competing phases of other formulas, which is within the functional's error, so it is taken as level with them, which narrows the chemical potentials' range or fixes them.", "At a charge of −1 the defect can capture a hole from the valence-band top, which frees 3.36 eV. Its luminescence isn't settled, since its levels aren't, so these numbers are only for information. The atoms then move, by 4.7 amu^½ Å in mass-weighted distance, and give 1.10 eV to phonons, so the emission peaks at 2.26 eV. Of that relaxation, 0.22 eV is the correction for the cell's size, mostly for the ions' polarisation beyond it. The motion and its forces are only those within the cell. By the forces that set off that motion, the phonons' mean energy is 51 meV, and so the Huang–Rhys factor is 21. That makes the band 0.56 eV wide at half its height in the cold, and 0.64 eV at 300 K. The two states' parabolas cross 1.2 eV up, which is the classical barrier to capture without light. Any error in HSE06's gap passes into these energies.", "At a charge of −2 at least one starting structure didn't settle, or rearranged the whole cell, and is left out. The 4f electrons of Pr are held in the core, so any band edge, level or trapping that they would bring is left out.", "These further numbers aren't settled. A state at a charge of −2 isn't counted, since the whole cell rearranged. If it is counted, then by r²SCAN's own states, at +2, 0, −1 and −2, (0/−2) lies 0.42 eV below the conduction-band bottom. At a charge of +1 the search for a trapped hole found one that is bound by 0.28 eV, but only 24% of it lies on its leading atom. The distortion that traps the hole costs 0.89 eV, so that its light would peak at 2.36 eV. With a calculated band mass of 0.51 free-electron masses, a hydrogen-like model would bind the electron at a charge of +1 by under 0.01 eV.", "The remaining notes are on the crystal's structure and ground state.", "Without spin–orbit coupling, a wide gap in r²SCAN of an oxide of Bi is typically within about 10% of the measured edge of absorption."]}, "run_times": {"this_property": ["Our DFT code, r²SCAN single point (10 atoms, 4×4×4 k-mesh): 7 s on 4 vCPUs (AMD EPYC).", "Our DFT code, HSE06 single point with band energies (10 atoms, 4×4×4 k-mesh, bands at 1 k-point): 62 s on 16 vCPUs (AMD EPYC).", "Our DFT code, r²SCAN single point with band energies (10 atoms, 5×5×5 k-mesh, bands at 4 k-points): 13 s on 4 vCPUs (AMD EPYC).", "Our DFT code, r²SCAN DFPT Γ-point phonons, permittivity and Born charges with their ground state (10 atoms, 105 k-points, further k-points of its own for the field's response): 30 s on 16 vCPUs (AMD EPYC).", "Our DFT code, r²SCAN DFPT Γ-point phonons with their ground state (10 atoms, 7×7×7 k-mesh): 33 s on 16 vCPUs (AMD EPYC).", "pydefect, finite-size charge corrections, 20 runs: 2 s each on 4 vCPUs (Intel Xeon), summing to 40 s.", "Its runs, timed or not, include those on the perfect crystal, and any on an element, but not those behind its hull of competing phases."]}}